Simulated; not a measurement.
{"formula": "Zn2InTaN4", "space_group": "Pmn2_1", "property": "electronic permittivity and Born charges", "method": {"name": "HSE06 perturbation theory, with the ions held, on the structure from r²SCAN", "program": "dft", "known_error": "In our tests of HSE06 on 19 crystals without moments, the electronic permittivity was typically 2% from the measured one, and at worst 35% too low."}, "notes": ["The indices and the reflectance, at normal incidence, hold well below the gap and above the vibrations, and the polarisability is by Clausius and Mossotti's relation. A single permittivity is a mean over directions, and the single index and the reflectance follow from the mean electronic permittivity. The principal indices are listed lowest first, and the birefringence is their spread.", "Tensors have x along a and y in the plane of a and b, and a Born tensor is that of the atom at its site's listed position, with a row for each direction of the field. An element's sites are numbered in the structure's order.", "The structure's stability wasn't tested in HSE06.", "The values leave out spin–orbit coupling.", "The remaining notes are on the crystal's structure and ground state.", "The gap in r²SCAN is typically 20 to 30% too narrow, by our tests."], "values": {"electronic_permittivity": 5.74, "refractive_index": 2.4, "principal_refractive_indices": [2.344, 2.402, 2.439], "birefringence": 0.094, "reflectance_below_the_gap": 0.169, "electronic_polarisability_Å3_per_formula_unit": 15.5, "electronic_permittivity_tensor": [[5.77, 0, 0], [0, 5.5, 0], [0, 0, 5.95]], "born_charges_e": [{"site": "Zn", "mean": 2.14, "tensor": [[1.91, 0.04, 0.1], [-0.12, 2.34, 0.09], [-0.14, -0.21, 2.18]]}, {"site": "In", "mean": 3.07, "tensor": [[3.43, 0, 0], [0, 2.53, 0.04], [0, -0.42, 3.24]]}, {"site": "Ta", "mean": 3.73, "tensor": [[3.86, 0, 0], [0, 3.27, -0.17], [0, 0.29, 4.06]]}, {"site": "N1", "mean": -2.69, "tensor": [[-2.03, 0, 0], [0, -3.55, -0.57], [0, -0.79, -2.49]]}, {"site": "N2", "mean": -2.79, "tensor": [[-2.0, 0, 0], [0, -1.88, 0.17], [0, 0.04, -4.49]]}, {"site": "N3", "mean": -2.8, "tensor": [[-3.53, -0.89, 0.65], [-0.53, -2.52, 0.28], [0.53, 0.23, -2.34]]}]}, "structure": {"cell": {"a": 6.777, "b": 5.769, "c": 5.419}, "sites": [["Zn", "4b", 0.249, 0.1678, 0], ["In", "2a", 0, 0.3282, 0.4992], ["Ta", "2a", 0, 0.6768, 0.0015], ["N", "2a", 0, 0.3522, 0.8986], ["N", "2a", 0, 0.6815, 0.3596], ["N", "4b", 0.2342, 0.8355, 0.8777]], "relaxed_in": "r²SCAN", "starting_structure": "a calculated one from the Alexandria database"}, "ground_state": {"method": "r²SCAN", "program": "dft", "energy_above_hull_meV_per_atom": 0, "magnetic_order": "none"}, "run_times": {"this_property": ["HSE06 single point (16 atoms, 24 k-points): 16 s on 16 vCPUs (Intel Xeon).", "HSE06 DFPT permittivity and Born charges with their ground state (16 atoms, 24 k-points, further k-points of its own for the field's response): 69 s on 16 vCPUs (Intel Xeon).", "Together these used 23 vCPU-minutes."]}}